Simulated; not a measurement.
{"formula": "Sr3ZnPdO6", "space_group": "R-3c", "property": "point defect", "of": {"defect": "Pm on Pd's site"}, "method": {"name": "r²SCAN supercell at one k-point, searched from several starting structures in PBEsol, corrected for its size, and set against HSE06's band edges, with the 4f electrons of Pm held in the core, as many as Pm³⁺ has", "program": "VASP 6.6.1, with our DFT code for the band edges and the permittivity, and pydefect 0.10.1 for the correction", "known_error": "This sort of defect wasn't checked systematically, but donors' levels deeper than 0.1 eV were 0.4 eV from measured ones on average, and anion vacancies' 0.6 eV; any level at which the 4f shell of Pm gains or loses an electron is missing, and so is any charge that needs one; formation energies were 0.5 eV off for Schottky and Frenkel pairs, nearly all in halides, and a like calculation of neutral oxygen vacancies was 0.8 eV off."}, "notes": ["Charges from +1 to −1 were calculated, in a supercell of 66 atoms whose images lie 9.6 Å apart. There, at one mean-value k-point, away from Γ, VASP relaxed ten defect structures with PBEsol, and then, with r²SCAN, the best at each charge that the defect held. A relaxation stops, often at its first step in the second functional, once it is predicted to gain under 4 meV more in the first or 8 meV in the second, and that gain is counted. One that runs out of steps may have up to 50 meV left. The size correction (after Kumagai and Oba) uses a static permittivity of 13.1 to 14.1 by axis.", "This Pm has no valence electron left to give once the defect's charge is −1, so at +1 the further holes are on the host's atoms. Only the nearest neighbours are listed, so longer bonds may be left out.", "The remaining notes are on the crystal's structure and ground state.", "The gap of an oxide of Zn, Cd, In or tetravalent Sn in r²SCAN is often half the real one."], "caution": "Some of these results are doubtful; see the notes after them.", "structure": {"cell": {"a": 9.607, "c": 11.12}, "sites": [["Sr", "18e", 0.3658, 0, 0.25], ["Zn", "6a", 0, 0, 0.25], ["Pd", "6b", 0, 0, 0], ["O", "36f", 0.0211, 0.1731, 0.3871]], "relaxed_in": "r²SCAN", "starting_structure": "a guess, made by putting other elements into another crystal's structure, and relaxing or resizing it with learned potentials"}, "values": {"stable_charges": null, "transition_levels": null, "formation_energy_with_fermi_level_at_valence_band_top_eV": null, "formation_energy_with_fermi_level_in_mid_gap_eV": null}, "ground_state": {"method": "r²SCAN", "program": "our DFT code", "energy_above_hull_meV_per_atom": 0, "magnetic_order": "none"}, "notes_on_the_results": {"notes": ["The band edges are HSE06's, by our DFT code, 3.8 eV apart. Aligned by the mean electrostatic potential, HSE06's valence-band top lies 0.95 eV below r²SCAN's, and its conduction-band bottom 0.44 eV above r²SCAN's, whose gap is 2.43 eV with the supercell's settings. Unless it is said below, a deep level stays put while those edges move, so its depth changes by that edge's shift.", "The defect's levels aren't settled, since at a charge of +1 a run didn't finish or didn't settle.", "The study goes on without counting those runs of the defect, so none of the numbers below is settled. As the Fermi level rises through the gap, the defect's charge goes from +1 to 0, then −1. (+1/0) lies 0.48 eV above the valence-band top and 3.35 eV below the conduction-band bottom. (0/−1) lies 1.10 eV above the valence-band top and 2.73 eV below the conduction-band bottom. But one of the defect's orbitals is on the border between those that move with their band edge and those that don't, which leaves its donor level unsettled. A missing state could only deepen the acceptor level.", "At a charge of −1, it has 6 O at 2.23 to 2.26 Å, where Pd had 6 O at 2.01 Å. At a charge of 0, with one unpaired electron and 50% of the atoms' spin on two O, it has 6 O at 2.21 to 2.25 Å, where Pd had 6 O at 2.01 Å. At a charge of +1, it has 6 O at 2.14 to 2.37 Å, where Pd had 6 O at 2.01 Å, and one O atom has moved 1.6 Å off its site, and two O have formed a bond of 1.52 Å.", "Formation energy, not settled: 3.19 eV with the Fermi level in mid-gap (3.53 eV at the valence-band top and 1.27 eV at the conduction-band bottom), under the conditions of growth that favour the defect most, with chemical potentials, counted from the elements at 0 K, of −7.54 eV for Pm and −0.84 eV for Pd, in equilibrium with O₂ gas at 1000 K and 1 bar, solid Sr₄PdO₆ from the Materials Project, solid Pm₂O₃ from the Materials Project and solid SrZnO₂ from the Materials Project.", "At a charge of 0 the defect can capture an electron from the conduction-band bottom, which frees 2.73 eV. Its luminescence isn't settled, since its levels aren't, so these numbers are only for information. The atoms then move, by 1.2 amu^½ Å in mass-weighted distance, and give 0.35 eV to phonons, so the emission peaks at 2.38 eV. Of that relaxation, 0.24 eV is the correction for the cell's size, mostly for the ions' polarisation beyond it. The motion and its forces are only those within the cell. By the forces that set off that motion, the phonons' mean energy is 60 meV, and so the Huang–Rhys factor is 5.8. That makes the band 0.34 eV wide at half its height in the cold, and 0.37 eV at 300 K. The two states' parabolas cross 4.1 eV up, which is the classical barrier to capture without light. Any error in HSE06's gap passes into these energies.", "At a charge of +1 at least one starting structure didn't settle, or rearranged the whole cell, and is left out. The 4f electrons of Pm are held in the core, so any band edge, level or trapping that they would bring is left out. This method has missed carriers that trap themselves on low-spin Co in its oxides, so it may miss one on Pd here, and a level near a band edge may in truth be deeper. (+1/0) lies inside r²SCAN's own valence band, and is in the gap only if it really stays put while that edge moves to HSE06's."]}, "run_times": {"this_property": ["Our DFT code, r²SCAN single point (22 atoms, 32 k-points): 18 s on 4 vCPUs (Intel Xeon).", "Our DFT code, HSE06 single point with band energies (22 atoms, 32 k-points, bands at 1 k-point): 82 s on 16 vCPUs (Intel Xeon).", "Our DFT code, r²SCAN single point with band energies (22 atoms, 80 k-points, bands at 4 k-points): 24 s on 4 vCPUs (Intel Xeon).", "Our DFT code, r²SCAN DFPT Γ-point phonons, permittivity and Born charges with their ground state (22 atoms, 54 k-points, further k-points of its own for the field's response): 45 s on 16 vCPUs (AMD EPYC).", "pydefect, finite-size charge corrections, 17 runs: 2 to 5 s each on 4 vCPUs, summing to 49 s.", "Its runs, timed or not, include those on the perfect crystal, and any on an element, but not those behind its hull of competing phases."]}}